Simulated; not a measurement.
{"fragment": "RhCp(CO)2", "formula": "RhC7H5O2", "covered_by": "H*, 20 in the cell, or 11.2 a nm²", "abbreviations": {"Cp": "cyclopentadienyl, C5H5"}, "face": "Rh(211)", "about": "Part of a network of reactions for the thermal atomic layer deposition of Rh on itself. The slab was cut from the crystal at rev-vdW-DF2's lattice (a = 3.811 Å), and is 8.4 Å thick, with its lowest 50% of atoms held. It has (111) terraces three atoms wide, between (100) steps. In rev-vdW-DF2's tests of this slab with Cl, CO and an adatom, a finer k-mesh than the energies' moved an energy of adsorption by up to 0.02 eV (1.3%), a wider cell (where the site was the same) by 0.006 eV (0.4%), and more held layers by 0.03 eV (1.7%), where the percentages are of those energies' mean size. The clean slab has no moment in rev-vdW-DF2, but r²SCAN+rVV10 has a magnetic state that is 2 meV an atom lower, which isn't used.", "method": "Plane-wave PAW DFT in our DFT code. rev-vdW-DF2 made the structures and vibrations, from starts that learned potentials proposed, and r²SCAN+rVV10, optB88-vdW and RPBE are single points on those structures. optB88-vdW is close kin to rev-vdW-DF2, so their agreement shows little. RPBE has no dispersion, so it binds large fragments too weakly, to the slab and to each other. A star marks what is adsorbed. Energies are electronic, with no zero-point energy unless they say so. PET-MAD ran with D3 dispersion. The slab is Rh120, with its lowest 60 atoms held, in a cell of 1.78 nm² by 25 Å, with a dipole correction. Its k-mesh is 2×2 shifted for structures and 2×2 shifted for energies, which are extrapolated from a Gaussian smearing of 0.2 eV. Each energy had a search for lower electronic states. rev-vdW-DF2's also tested for a magnet, and the other methods have spin only where it found one. In a bond or a structure the slab's atoms are marked (s) and the layer's (l), and z is from the slab's highest atom under the layer alone. Atoms count as bonded within 1.22 times the sum of their covalent radii plus 0.1 Å, and hollows of different stacking aren't told apart. Wavenumbers are with the slab held still, so by the reduced mass the stretch of a bond to one of its atoms is too low, by up to about half where that atom is much the lighter. The layer is held still too, so the stretch of a heavy atom's bond to one of its light atoms can be several times too low. The layer's copies are spectators, and whatever the equation names is added to them. Every structure has that same count, which stay whole on the slab but are arranged anew, and its energy is taken against the layer alone, as its own search arranged it, which needn't be the lowest way. What is added can squeeze the spectators into the rest of a small cell, which can cost more than on a wide face at this coverage. Only a metal atom that is added, bare or in a complex, may bond to spectators, and not if one of its ligands is their like. Any other bond to one counts as another species, and so as another step. Whether such a layer would form, or last at a process's temperature, isn't tested here.", "the_layer_alone_in_rev-vdW-DF2": {"copies_by_their_bonds": {"H to 2 Rh": 10, "H to 3 Rh": 10}}, "known_errors": ["Against 9 binding energies of H, O and small molecules on Ru, Rh and Ir, derived from measurements, the mean absolute error was 0.33 eV (29% of the mean size) in rev-vdW-DF2, 0.49 (43%) in r²SCAN+rVV10, 0.33 (29%) in optB88-vdW and 0.29 (25%) in RPBE. In rev-vdW-DF2, all of them were too strong. RPBE's error is mostly that of NH₃ and two alkanes, which it binds too weakly or not at all. In rev-vdW-DF2, 7 differences between them of over 0.2 eV (0.61 on average) were 25% off, and 100% had the right sign. So rev-vdW-DF2 missed our pass mark (0.2 eV and 25%, with differences under 50% off and 85% right in sign). Trends between faces are barely tested. No measured case had a halogen, a precursor or a large ligand, or was on Mo or a compound.", "In all 26 whole reactions that were checked against tabulated enthalpies (of metal halides, carbonyls and RuO₄), all four methods put the way from the gaseous precursor to the film too far uphill, by a mean 1.6 to 1.9 eV a molecule (47% to 57% of the mean size). Their spread doesn't show this error, and how it's shared among the steps is unknown.", "That check is of clean faces. Among spectators only two values were checked, water's binding among O on Ru and CO's barrier to burning among O on Rh (with 0.44 of a layer, against the measured 0.5), and the mean absolute error was 0.18 eV (20% of the mean size) in rev-vdW-DF2, 0.33 (37%) in r²SCAN+rVV10, 0.18 (21%) in optB88-vdW and 0.27 (30%) in RPBE. These are too few for a pass.", "A lower arrangement may exist. A fragment that is no step's reactant has seldom had such a start.", "Of 161 random states and tops on covered faces, a search twice as long from another seed found one lower by over 0.1 eV for 29 (18%), by 1.12 eV at most, and only a higher one for 25. It found one for 1 of the 2 that had none.", "In 14 random cases with no spin in the narrower cells, VASP's r²SCAN+rVV10 gave the saddles' heights over their two ends within 0.008 eV of this program's on average (1.0% of their mean size), and 0.04 eV at worst."], "search": "The learned potential PET-MAD relaxed 56 starts, and then 48 changes to the lowest. The starts brought the free molecule down onto the layer or into a hole in it, or took its poses from the clean face, so a lower form may lie behind a barrier. One more had DFT's state on the clean face, held while the spectators settled. Another learned potential relaxed the lowest again. DFT relaxed 5 of the proposed structures.", "reaction": "RhCp(CO)2(g) → RhCp(CO)2*", "its_energy_eV": {"covered": {"rev-vdW-DF2": -3.68, "r²SCAN+rVV10": -4.3, "optB88-vdW": -3.37, "RPBE": -1.2, "range": "3.10 eV, 99% of their mean size (0.93 eV without RPBE)", "signs": "agree"}, "clean": {"rev-vdW-DF2": -4.8, "r²SCAN+rVV10": -5.38, "optB88-vdW": -4.64, "RPBE": -2.58}}, "rise_from_the_clean_face_eV": {"rev-vdW-DF2": 1.12, "r²SCAN+rVV10": 1.08, "optB88-vdW": 1.27, "RPBE": 1.38, "range": "0.30 eV, 25% of their mean size (0.19 eV without RPBE)", "signs": "agree"}, "entrance": "PET-MAD pressed the molecule through the layer onto the slab and lifted it off in several ways, and DFT relaxed only the highest point of the lowest one or two, with the height of its centre held and springs that keep its bonds from stretching far, which can raise it. A point whose layer then moved by over 0.8 Å is passed over, so the easiest way in may be lower. It lay 3.4 Å from the slab, and at -0.54 eV against the free molecule in rev-vdW-DF2. So no clear barrier over the gas was seen, but the potential may hide one further in. The layer moved by up to 0.3 Å in that relaxation, so a point further in may lie higher.", "in_rev-vdW-DF2": {"bonded": "Rh to 5 Rh; C to 1 Rh (×7)", "bonded_on_the_clean_face": "Rh to 5 Rh; C to 1 Rh (×7)", "bonds_to_the_slab_Å": {"Rh1–Rh(s)": [2.66, 2.7, 2.7, 2.72, 2.74], "C2–Rh(s)": [2.19], "C4–Rh(s)": [2.18], "C6–Rh(s)": [2.21], "C8–Rh(s)": [2.22], "C10–Rh(s)": [2.17], "C12–Rh(s)": [2.0], "C14–Rh(s)": [2.0]}, "own_bonds_Å": {"Rh1–C2": 2.43, "Rh1–H3": 1.92, "C2–H3": 1.15, "C2–C4": 1.49, "C4–C6": 1.43, "C6–C8": 1.45, "C2–C10": 1.49, "C8–C10": 1.43, "Rh1–C12": 2.0, "C12–O13": 1.18, "Rh1–C14": 2.0, "C14–O15": 1.18}, "bader_charge_e": -0.32, "bader_charges_e": {"Rh1": 0.27, "C2": -0.14, "C4": -0.08, "C6": -0.07, "C8": -0.07, "C10": -0.08, "C12": 0.83, "O13": -1.08, "C14": 0.84, "O15": -1.08}, "work_function_eV": {"the_layer_alone": 5.7, "with_it": 5.28}, "wavenumbers_cm-1": "46 62 81 121 128 142 162 184 199 209 305 330 354 364 369 373 382 399 427 565 585 752 764 787 801 845 876 897 916 1004 1013 1049 1153 1156 1236 1325 1338 1367 1801 1820 2437 3100 3102 3113 3124", "to_the_nearest_spectators_Å": ["H5–H(l) 2.53", "C8–H(l) 2.55", "H11–H(l) 2.57"], "structure_Å": "Rh1 0.00 0.00 0.89; C2 2.29 0.44 1.60; H3 1.35 0.25 2.23; C4 3.36 -0.56 1.85; H5 3.14 -1.59 2.13; C6 4.57 0.13 2.18; H7 5.44 -0.31 2.68; C8 4.30 1.56 2.19; H9 4.94 2.28 2.68; C10 2.92 1.76 1.86; H11 2.33 2.62 2.17; C12 -1.30 1.29 1.70; O13 -1.33 1.95 2.68; C14 -0.66 -1.69 1.75; O15 -0.40 -2.27 2.73; Rh(s) 0.29 -1.33 -1.49; Rh(s) -0.25 1.29 -1.49; Rh(s) 2.17 0.42 -0.59; Rh(s) -2.41 0.92 0.08; Rh(s) -1.84 -1.82 0.13; Rh(s) 4.60 -0.47 0.06; Rh(s) 4.06 2.19 0.07; H(l) 3.40 -3.47 0.46; H(l) 4.51 3.70 0.82; H(l) 1.78 4.47 0.46"}, "doubts": ["Some of these results are doubtful; see the notes after them."], "notes_on_the_results": {"doubts": ["RhCp(CO)2* has a ring that lies on the surface, and holds its Rh by only one carbon, so it's well on the way to splitting.", "RhCp(CO)2* on the clean face is 0.55 eV higher in rev-vdW-DF2 in the lowest pose found with no bond past the usual limit.", "On PET-MAD 20 of 112 starts of RhCp(CO)2* on the clean face broke up, so it may split as it lands. Its state is only the lowest that stayed whole."]}, "run_times": ["a search for a fragment's layers with the learned potential PET-MAD (162 atoms): 3,652 s on 16 vCPUs (AMD EPYC).", "anneals by molecular dynamics, and relaxations with a learned potential, and not DFT (140 atoms): 106 s on one shared H100.", "relaxations with a learned potential, and not DFT, 2 runs (140 to 155 atoms): 1 to 2 s each on one shared H100.", "rev-vdW-DF2 relaxation of a slab in our DFT code, 9 runs (140 to 155 atoms): 114 to 2,245 s each on 16 vCPUs (AMD EPYC, Intel Xeon).", "rev-vdW-DF2 single point on a slab in our DFT code, with a search for lower electronic states, 7 runs (140 to 155 atoms): 67 to 1,186 s each on 16 vCPUs (AMD EPYC, Intel Xeon).", "a search for a fragment's poses with the learned potential PET-MAD (135 atoms): 2,460 s on 16 vCPUs (AMD EPYC).", "a search for a fragment's poses among spectators with the learned potential PET-MAD (155 atoms): 1,997 s on 16 vCPUs (AMD EPYC).", "a search for spectators' places around a held fragment with the learned potential PET-MAD (155 atoms): 223 s on 16 vCPUs (Intel Xeon).", "r²SCAN+rVV10 single point on a slab in our DFT code, with a search for lower electronic states, 4 runs (140 to 155 atoms): 243 to 822 s each on 16 vCPUs (AMD EPYC, Intel Xeon).", "optB88-vdW single point on a slab in our DFT code, with a search for lower electronic states, 4 runs (140 to 155 atoms): 119 to 277 s each on 16 vCPUs (AMD EPYC, Intel Xeon).", "RPBE single point on a slab in our DFT code, with a search for lower electronic states, 4 runs (140 to 155 atoms): 99 to 211 s each on 16 vCPUs (AMD EPYC, Intel Xeon).", "rev-vdW-DF2 force constants of an adsorbate by finite differences in our DFT code, 3 runs (155 atoms): 3,377 to 5,232 s each on 16 vCPUs (Intel Xeon).", "rev-vdW-DF2 relaxation with a molecule's height held in our DFT code, with the learned potential PET-MAD choosing the steps, 2 runs (155 atoms): 1,137 to 2,898 s each on 16 vCPUs (AMD EPYC, Intel Xeon)."]}